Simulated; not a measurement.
{"formula": "Cs3PbCd2Cl9", "space_group": "P-3m1", "property": "relaxed structure and formation energy", "method": {"name": "r²SCAN+rVV10", "program": "dft"}, "notes": ["A learned potential took the relaxation's first steps, and DFT finished it. No distortion of lower symmetry was looked for, except any that an order of spins or orbitals brings, so the crystal may be unstable against one.", "The values with spin–orbit coupling rest on a further run, with no atom moved. All the others leave it out. In our tests on four compounds of Pb, formation energies lay 0.12 eV per atom below measured enthalpies on average without the coupling, and 0.03 below with it.", "The hull is built from a list of measured and predicted phases of these elements, in the same method. Most of those were relaxed by a learned potential and then loosely by DFT, which in a few left the potential's cell as it was.", "Without spin–orbit coupling, which lowers free atoms of Tl, Pb, Bi and Po, the cohesive energy is too high.", "A label such as Cs1 counts that element's sites, in the structure's order.", "The formation energy is relative to bcc Cs, fcc Pb, hcp Cd and Cl₂ molecules.", "Our list of phases has no other structure of this formula, so none was compared.", "Without spin–orbit coupling, the gap in r²SCAN+rVV10 of a halide of Tl or Pb is typically about 10% too narrow.", "With spin–orbit coupling a gap in r²SCAN+rVV10 is usually too narrow, so it needn't be nearer the real one than the gap without."], "structure": {"cell": {"a": 7.551, "c": 9.286}, "sites": [["Cs", "1a", 0, 0, 0], ["Cs", "2d", "1/3", "2/3", 0.33], ["Pb", "1b", 0, 0, 0.5], ["Cd", "2d", "1/3", "2/3", 0.844], ["Cl", "3e", 0.5, 0, 0], ["Cl", "6i", 0.1734, 0.8266, 0.6782]], "relaxed_in": "r²SCAN+rVV10", "before_relaxation": {"source": "a calculated one from the Alexandria database", "space_group": "P-3m1", "cell": {"a": 7.702, "c": 9.466}, "sites": [["Cs", "1a", 0, 0, 0], ["Cs", "2d", "1/3", "2/3", 0.328], ["Pb", "1b", 0, 0, 0.5], ["Cd", "2d", "1/3", "2/3", 0.8426], ["Cl", "3e", 0.5, 0, 0], ["Cl", "6i", 0.1729, 0.8271, 0.6775]]}}, "values": {"formation_energy_eV_per_atom": -1.85, "energy_above_hull_meV_per_atom": 8, "cohesive_energy_eV_per_atom": 3.18, "band_gap_eV": 2.59, "gap_is_direct": false, "least_direct_gap_eV": 3.64, "density_g_per_cm3": 4.16, "volume_Å3_per_atom": 30.56, "magnetic_order": "none", "formation_energy_with_spin_orbit_eV_per_atom": -1.829, "band_gap_with_spin_orbit_eV": 2.44, "least_direct_gap_with_spin_orbit_eV": 3.46, "dimensions_of_bonding": 3, "is_polar": false, "nearest_neighbours_Å": {"Cd–Cl": 2.6, "Pb–Cl": 2.81, "Cs–Cl": 3.75}, "neighbours": {"Cs1": "12 Cl (6 at 3.75 and 6 at 3.78 Å) [CsCl₁₂ cuboctahedron]", "Cs2": "12 Cl (3 at 3.76, 6 at 3.78 and 3 at 3.85 Å) [CsCl₁₂ cuboctahedron]", "Pb": "6 Cl at 2.81 Å [PbCl₆ octahedron]", "Cd": "6 Cl (3 at 2.60 and 3 at 2.62 Å) [CdCl₆ octahedron]", "Cl1": "2 Cd at 2.62 Å (180° apart) and 4 Cs (2 at 3.76 and 2 at 3.78 Å)", "Cl2": "1 Cd at 2.60 Å, 1 Pb at 2.81 Å (Cd–Cl–Pb 180°) and 4 Cs (1 at 3.75, 2 at 3.78 and 1 at 3.85 Å)"}, "lowest_mixture_of_other_formulas": [{"formula": "Cs4Cd3Cl10", "space_group": "I4/mmm", "share_of_atoms": 0.567, "formation_energy_eV_per_atom": -1.925, "structure_is_from": "Alexandria"}, {"formula": "CsPb2Cl5", "space_group": "I4/mcm", "share_of_atoms": 0.267, "formation_energy_eV_per_atom": -1.71, "structure_is_from": "the Materials Project"}, {"formula": "CsCdCl3", "space_group": "P6_3/mmc", "share_of_atoms": 0.167, "formation_energy_eV_per_atom": -1.864, "structure_is_from": "the Materials Project"}], "energy_above_that_mixture_meV_per_atom": 8}, "notes_on_the_results": {"notes": ["Through its 6 Cl, Pb shares corners with 6 Cd. Through its 6 Cl, Cd shares corners with 3 Pb and 3 Cd (Cd–Cl–Cd 180°). That count leaves out Cs.", "No moments survive from a start with parallel spins.", "The band gap is indirect, from H to A. The least direct gap lies at a point near k = (0.06, 0.02, 0.5). Here k is in the reciprocal axes of the conventional cell."], "on_the_method": {"known_error": "On compounds with a large volume per atom in our tests, it missed measured formation enthalpies by 0.06 eV per atom and volumes by 1.7% on average. Its competing phases and elements may have used any of our builds. Put on one zero, their energies agreed within 0.13 meV per atom in nine of ten, but about one magnetic run in fifty ended in another state."}}, "run_times": {"relaxation_and_ground_state": ["The learned potential PET-MAD, first guess at the structure, which DFT may not use (15 atoms): 14 s on 4 vCPUs (AMD EPYC).", "r²SCAN+rVV10 single point, 3 runs (15 atoms): from 13 s (18 k-points) to 17 s (18 k-points, spin-polarised) on 4 vCPUs (Intel Xeon), summing to 45 s.", "r²SCAN+rVV10 relaxation (15 atoms, 18 k-points, 5 steps): 21 s on 4 vCPUs (Intel Xeon).", "r²SCAN+rVV10 single point with band energies (15 atoms, 18 k-points, bands at 25 k-points): 7 s on 16 vCPUs (AMD EPYC).", "r²SCAN+rVV10 single point with band energies, 2 runs (15 atoms, 18 k-points): 20 s (bands at 6 k-points) and 22 s (bands at 15 k-points) on 4 vCPUs (Intel Xeon).", "r²SCAN+rVV10+SOC single point with band energies, 2 runs (15 atoms, 18 k-points): 22 s (bands at 9 k-points) and 23 s (with a search for the band edges over many further k-points) on 16 vCPUs (Intel Xeon).", "Together these used 22 vCPU-minutes."]}}